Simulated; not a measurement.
{"formula": "BaGa2Se4", "space_group": "Cccm", "property": "refractive index and optical absorption", "method": {"name": "r²SCAN+rVV10 by independent particles, moved to HSE06's gap, without excitons, local fields, phonons or spin–orbit coupling", "program": "dft", "known_error": "In our tests on 54 crystals with direct gaps over 1.2 eV, it missed the refractive index measured below the gap by 3% on average, while Abbe numbers were about a quarter too high, and absorption near the edge was often only half the measured."}, "notes": ["The onsets share the error of HSE06's gap. In our tests on 150 semiconductors to which it gave 1 to 4 eV, HSE06 missed the measured gap by 0.3 eV on average, and was up to about 1 eV too narrow in ionic ones.", "Coordinates of k are in the reciprocal axes of the conventional cell.", "The remaining notes are on the crystal's structure and ground state.", "The gap in r²SCAN+rVV10 is typically 20 to 30% too narrow, by our tests."], "structure": {"cell": {"a": 6.269, "b": 11.282, "c": 11.337}, "sites": [["Ba", "4a", 0, 0, 0.25], ["Ga", "8l", 0.0007, 0.2576, 0], ["Se", "8k", 0.25, 0.25, 0.1629], ["Se", "8l", 0.2401, 0.9132, 0]], "relaxed_in": "r²SCAN+rVV10", "starting_structure": "a calculated one from the Materials Project"}, "values": {"refractive_index_at_long_wavelengths": 2.36, "electronic_permittivity": 5.58, "refractive_index_at_589_nm": 2.49, "refractive_index_at_589_nm_by_polarisation": {"along a": 2.61, "along b": 2.42, "along c": 2.43}, "birefringence_at_long_wavelengths": 0.158, "birefringence_at_589_nm": 0.185, "abbe_number": 14, "onset_of_direct_absorption_at_1_per_μm_eV": 3.76, "onset_above_band_gap_eV": 0.94, "onset_of_direct_absorption_at_10_per_μm_eV": 3.93, "direct_absorption_at_589_nm_per_μm": 0, "efficiency_of_an_ideal_solar_cell_0.5_μm_thick_by_direct_absorption_percent": 0.5}, "ground_state": {"method": "r²SCAN+rVV10", "program": "dft", "energy_above_hull_meV_per_atom": 0, "magnetic_order": "none"}, "notes_on_the_results": {"notes": ["Every transition is moved up by 0.61 eV, which makes the least direct gap 2.92 eV, as in HSE06. The band gap in HSE06 is 2.81 eV, and without phonons nothing is absorbed between the two.", "The transition across r²SCAN+rVV10's least direct gap, at the zone-boundary point k = (0, 1, 0), is forbidden or nearly so: its Kane energy 2|p|²/m is under 0.01 eV. The first transition at that point whose mean Kane energy is 1 eV or more lies 1.57 eV higher.", "Direct absorption that is under 1 per μm, but can still matter in a thick piece, begins at the least direct gap of 2.92 eV.", "Some polarisation reaches 1 per μm at 3.66 eV, and at 3.79 eV all of them do, a spread of 0.13 eV. By axis, it is first reached at 3.79 eV along a, 3.77 eV along b and 3.66 eV along c.", "Up to 10 eV, the mean ε₂, smoothed, has a peak of 10 at 6.5 eV.", "Sunlight (AM1.5G) offers 3.0 mA/cm² above the band gap of 2.81 eV, of which a film 500 nm thick on a mirror, with no reflection at its front, absorbs 0.2. With only the radiative loss of a perfect absorber with that gap, a film's efficiency would be 0.5%.", "Spin–orbit coupling, which is left out, narrows the band gap by 0.15 eV, but hardly changes the least direct one."]}, "run_times": {"this_property": ["HSE06 single point with band energies (14 atoms, 24 k-points, bands at 2 k-points): 1.9 min on 16 vCPUs (Intel Xeon).", "r²SCAN+rVV10 single point with independent-particle optics, 2 runs (14 atoms, 48 k-points): 22 s (1 k-point for the optics, 37 empty bands) and 5.2 min (81 empty bands) on 4 vCPUs (AMD EPYC).", "Together these used 52 vCPU-minutes."]}}